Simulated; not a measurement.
{"formula": "RbKHfS3", "space_group": "C2/c", "property": "spin–orbit splittings at the band edges", "method": {"name": "r²SCAN with spin–orbit coupling", "program": "dft", "known_error": "In our tests on 11 semiconductors with no atom heavier than tellurium, r²SCAN's split-off energies were typically 5% under the measured ones (in Carrier and Wei, arXiv:cond-mat/0403409), while its gaps are usually too narrow, and its spin splittings have had only one test against measurement (Sakano et al., arXiv:1205.3005)."}, "notes": ["The bands, and so the gap, were made self-consistent with spin–orbit coupling, with no atom moved.", "The crystal has an inversion, which with time reversal keeps every level twofold, so no band's spins are split.", "Coordinates of k are in the reciprocal axes of the conventional cell.", "The remaining notes are on the crystal's structure and ground state.", "The gap in r²SCAN+rVV10 is typically 20 to 30% too narrow, by our tests."], "values": {"r²SCAN_gap_without_the_coupling_eV": 2.56, "r²SCAN_gap_with_the_coupling_eV": 2.56, "valence_top_at": "near k = (0, 0.54, 0)", "conduction_bottom_at": "near k = (0.25, 1, 0.33)", "valence_spin_splitting_meV": 0, "valence_spin_splitting_coefficient_α_eV_Å": 0, "conduction_spin_splitting_meV": 0, "conduction_spin_splitting_coefficient_α_eV_Å": 0}, "structure": {"cell": {"a": 7.308, "b": 14.781, "c": 6.771, "beta": 104.22}, "sites": [["Rb", "4e", 0, 0.2494, 0.25], ["K", "4e", 0, 0.5903, 0.25], ["Hf", "4e", 0, 0.9521, 0.25], ["S", "4e", 0, 0.7921, 0.25], ["S", "8f", 0.2179, 0.0444, 0.5047]], "relaxed_in": "r²SCAN+rVV10", "starting_structure": "a calculated one from the Alexandria database"}, "ground_state": {"method": "r²SCAN+rVV10", "program": "dft", "energy_above_hull_meV_per_atom": 34, "magnetic_order": "none"}, "notes_on_the_results": {"notes": ["Without the coupling, neither edge is a threefold level that lies clear of the other bands, so no split-off energy is given."]}, "run_times": {"this_property": ["r²SCAN single point, 2 runs (12 atoms): 13 s (30 k-points) and 26 s (120 k-points) on 4 vCPUs (Intel Xeon).", "r²SCAN single point with band energies (12 atoms, 30 k-points, bands at 73 k-points): 11 s on 16 vCPUs (Intel Xeon).", "r²SCAN single point with band energies, 2 runs (12 atoms, 30 k-points): 18 s (bands at 30 k-points) and 28 s (bands at 39 k-points) on 4 vCPUs (Intel Xeon).", "r²SCAN+SOC single point with band energies (12 atoms, 30 k-points, with a search for the band edges over many further k-points): 26 s on 16 vCPUs (Intel Xeon).", "Together these used 16 vCPU-minutes."]}}